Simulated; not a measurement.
{"formula": "TmTe", "space_group": "Fm-3m", "property": "the optical frequencies, with the atoms that move in each", "method": {"name": "lattice dynamics at Γ, starting from the crystal as relaxed in LDA", "program": "our DFT code", "run_in": "LDA", "as_run": ["Our DFT code calculated the vibrations at Γ by perturbation theory in LDA, for the relaxed crystal, in its magnetic order."], "in_general": "The harmonic frequencies at the zone centre of the primitive cell are calculated in the ground state's own method and magnetic order, for a metal or an insulator. They leave out the longitudinal shift, anharmonicity and the rest of the zone, so they can't show that a crystal is stable. Against 15 or more crystals' measurements, r²SCAN's and HSE06's highest frequency was typically 2 or 3% off, more if soft. Our DFT code gives the force constants, or VASP the forces on displaced atoms, from which our own scripts take them. The scripts impose the crystal's symmetry and the acoustic sum rule, and find the modes.", "caveats": ["The ground state's runs didn't search the filling of the open d or f shell, so a state of lower energy, perhaps with a gap, may have been missed.", "Its ground states have the 4f electrons of Tm in the valence, without multiplets, so a moment is a spin moment alone. The real Tm²⁺ ion also has a larger orbital moment."]}, "notes": ["Our DFT code calculated the vibrations at Γ by perturbation theory in LDA, for the relaxed crystal, in its magnetic order."], "structure": {"cell": {"a": 6.067}, "sites": [["Tm", "4a", 0, 0, 0], ["Te", "4b", 0.5, 0.5, 0.5]], "relaxed_in": "LDA", "starting_structure": "a measured one from the Crystallography Open Database"}, "values": {"lowest_optical_vibration_at_Γ_in_cm⁻¹": 139, "highest_vibration_at_Γ_without_the_longitudinal_shift_in_cm⁻¹": 139}, "notes_on_the_results": {"notes": ["Optical vibrations at Γ in cm⁻¹: 139 (×3). Its kinetic energy is 57% Te and 43% Tm.", "Each element's frequency in cm⁻¹, if one of its atoms moved in every primitive cell, all in step, with the other atoms held, as a root mean square over sites and directions: Tm 91 and Te 105. The root mean square of all the frequencies at Γ, with the three acoustic ones as zero, is 98 cm⁻¹."]}, "run_times": {"this_calculation": ["Our DFT code, LDA DFPT Γ-point phonons with their ground state (2 atoms, 15×15×15 k-mesh, spin-polarised): 81 s on 16 vCPUs (Intel Xeon)."]}}